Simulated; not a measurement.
{"material": "amorphous Sn₄₄Al₃₀Si₁₄In₁₂ oxide", "nominal_atomic_percent": {"Al": 10.75, "In": 4.3, "O": 64.16, "Si": 5.02, "Sn": 15.77}, "how_its_cells_were_made": "The learned potential PET-MAD-S 1.6 cooled 6 melts of about 100 atoms (starting temperature 3400 to 3700 K) at 75 to 82 K/ps, with its pressure corrected to DFT's, to 45% of their starting temperature, and then to 300 K in a few ps. VASP, in r²SCAN+rVV10 without spin, then relaxed each glass's atoms and volume at 0 K. Springs kept the hot anions from pairing. So fast a quench leaves more disorder than a real glass has, and the composition may really crystallise or unmix.", "cell": "Number 5 of 6. One cell's values scatter about the glass's.", "atoms_in_the_cell": {"Al": 11, "In": 5, "O": 64, "Si": 5, "Sn": 15}, "structure": {"method": "A learned potential's quench, last relaxed in r²SCAN+rVV10 by our DFT code.", "cubic_cell_side_angstrom": 10.624, "positions_angstrom": {"Al": [[8.57, 9.61, 5.86], [3.64, 5.59, 5.77], [6.28, 1.52, 1.87], [8.04, 8.21, 8.64], [8.9, 1.38, 3.03], [8.26, 2.95, 8.36], [10.45, 7.44, 6.65], [9.19, 5.42, 8.58], [0.25, 8.95, 3.85], [6.6, 0.28, 7.98], [3.39, 2.44, 1.55]], "In": [[6.03, 3.15, 4.94], [5.51, 6.64, 10.44], [5.94, 0.0, 4.73], [2.61, 6.71, 1.42], [3.12, 4.66, 9.1]], "O": [[1.13, 3.7, 8.88], [3.49, 6.39, 10.2], [10.32, 9.59, 5.39], [4.87, 0.01, 7.75], [9.29, 2.89, 2.17], [10.45, 0.93, 0.63], [5.42, 4.8, 9.08], [6.53, 5.14, 1.13], [1.6, 2.01, 6.49], [4.72, 1.59, 5.34], [8.85, 8.23, 7.06], [9.05, 4.07, 9.73], [3.85, 2.61, 8.44], [7.87, 0.46, 1.62], [3.27, 4.32, 4.56], [9.62, 1.84, 4.57], [6.73, 1.95, 8.6], [4.37, 6.87, 7.02], [10.13, 9.16, 9.89], [7.55, 9.89, 9.1], [1.09, 7.16, 10.57], [4.2, 5.64, 2.17], [8.9, 6.87, 9.5], [3.4, 8.84, 9.03], [6.98, 10.12, 6.47], [2.04, 2.89, 2.71], [1.22, 0.33, 8.7], [8.34, 8.7, 0.84], [7.04, 1.77, 3.55], [1.95, 9.28, 3.98], [0.05, 7.26, 4.92], [8.61, 5.34, 4.25], [3.01, 6.95, 4.79], [6.93, 2.67, 0.56], [6.82, 6.68, 5.66], [3.27, 0.72, 2.39], [5.12, 4.54, 6.21], [3.7, 8.25, 2.52], [9.44, 5.68, 1.52], [2.51, 5.04, 7.08], [2.16, 9.61, 0.71], [5.03, 3.01, 2.41], [6.22, 4.86, 3.69], [0.65, 4.31, 4.72], [6.48, 7.37, 8.64], [5.66, 8.58, 0.75], [10.51, 7.8, 2.51], [3.89, 3.63, 0.27], [10.42, 5.77, 7.37], [7.81, 4.7, 7.74], [7.9, 9.67, 4.14], [7.08, 7.2, 3.03], [2.11, 1.79, 0.4], [9.31, 0.54, 6.81], [1.46, 5.43, 2.69], [0.94, 8.53, 7.52], [4.48, 9.06, 5.06], [5.03, 1.05, 0.5], [7.5, 2.36, 6.26], [9.72, 3.05, 7.06], [9.24, 1.61, 9.22], [10.4, 10.56, 2.95], [2.68, 10.27, 6.47], [5.64, 10.38, 2.65]], "Si": [[7.2, 6.14, 4.22], [3.27, 8.37, 4.11], [5.39, 4.64, 2.25], [9.03, 1.97, 6.01], [1.96, 4.15, 3.68]], "Sn": [[9.87, 7.46, 0.6], [8.84, 0.01, 10.5], [8.34, 4.07, 0.99], [4.16, 9.87, 1.24], [5.35, 2.76, 9.83], [1.34, 0.54, 1.9], [10.29, 5.92, 3.49], [6.14, 5.79, 7.36], [1.5, 8.94, 9.48], [0.73, 10.59, 6.77], [4.01, 8.83, 7.16], [7.12, 9.03, 2.33], [0.62, 1.98, 9.71], [0.87, 4.0, 6.77], [3.54, 1.43, 6.91]]}}, "density": {"method": "The volume that VASP's r²SCAN+rVV10 gave after the learned potential's quench.", "known_error": "It was 4% from the measured density (root mean square) in 45 oxide glasses and dense films.", "g_per_cm3": 5.28}, "thermal_conductivity": {"method": "Calculated by the harmonic theory of Allen and Feldman, in r²SCAN+rVV10 without spin, by our plane-wave PAW DFT code. That relaxed the cell's atoms again at its volume, to 0.003 eV/Å, and found its force constants by perturbation theory, at 500 eV and Γ. They were interpolated to 4×4×4 wavevectors, with the long-ranged forces of the Born charges. A mode's diffusivity sums its couplings to the others by the heat flux, and we gave that sum's delta function a Gaussian's standard deviation of 1.3 meV, which is four spacings of the lower half of the modes. The modes have Bose–Einstein statistics, and the structure is frozen at every temperature. Anharmonicity, the long free paths of sound waves, any electrons' heat and a film's interfaces are left out.", "known_error": "It usually reads low, and it failed its check on films. For about 55 bulk oxide glasses at room temperature, it gave a median 0.8 of the measured value, and 0.65 to 1.1 for eight in ten. About a quarter of those were measured as diffusivities, which we multiplied by our own heat capacities. For 19 oxide and nitride films the median was 0.8 too, but that range was 0.5 to 1.6, and it predicted the changes between one laboratory's films no better than assuming none. In–Zn and In–Ga–Zn oxides read 0.45 to 0.75, and no oxide of Hf or Zr could be checked. Other temperatures are nearly unchecked, and the cold values can be much lower still, as Si₃N₄'s was at 100 K.", "at_300_k_w_per_m_k": 0.866, "along_x_y_and_z_at_300_k_w_per_m_k": [0.83, 0.893, 0.875], "by_temperature_w_per_m_k": {"100 K": 0.437, "150 K": 0.602, "200 K": 0.721, "250 K": 0.805, "300 K": 0.866, "400 K": 0.943, "500 K": 0.987, "600 K": 1.01}}, "dielectric_response": {"method": "Perturbation theory in r²SCAN+rVV10 by our DFT code, on a shifted 2×2×2 mesh, with the ions' part from the harmonic modes at Γ. One soft mode can dominate that part in a cell.", "known_error": "These weren't themselves checked against measurements. In 356 oxide cells both constants were a median 2% above those of a method in VASP, whose static constant erred by about 25% against measured oxides. That one was 1.6 to 1.8 times too high for five of nine films with much La or Zr, and only 0.4 to 0.6 of the four highest measured constants, those of Nb₂O₅, SrTa₂O₆, LaLuO₃ and a bismuth borate.", "electronic_dielectric_constant": 3.61, "static_dielectric_constant": 12.3, "mean_born_charges_e": {"Al": 3.0, "In": 3.35, "O": -1.96, "Si": 3.29, "Sn": 3.96}}, "run_times": ["r²SCAN+rVV10 relaxation, perturbation theory with a field and Allen–Feldman sums in our DFT code (100 atoms): 486 s on 16 vCPUs (AMD EPYC)."]}